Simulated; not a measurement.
{"formula": "Na8TiAs4", "space_group": "Fd-3m", "property": "band gap", "method": {"name": "HSE06, without phonons or spin–orbit coupling, but for the values that name the coupling", "program": "dft", "known_error": "In our tests on 150 semiconductors to which it gave 1 to 4 eV, HSE06 missed the measured gap by 0.3 eV on average, and was up to about 1 eV too narrow in ionic ones."}, "values": {"band_gap_eV": 1.77, "gap_type": "direct", "valence_top_at": "Γ", "conduction_bottom_at": "Γ", "least_direct_gap_eV": 1.77, "band_gap_with_spin_orbit_eV": 1.73}, "structure": {"origin_choice": 2, "cell": {"a": 13.717}, "sites": [["Na", "16c", 0, 0, 0], ["Na", "48f", 0.4039, 0.125, 0.125], ["Ti", "8a", 0.125, 0.125, 0.125], ["As", "32e", 0.23, 0.23, 0.23]], "relaxed_in": "r²SCAN", "starting_structure": "a calculated one from the Materials Project"}, "ground_state": {"method": "r²SCAN", "program": "dft", "energy_above_hull_meV_per_atom": 0, "band_gap_eV": 1.58, "magnetic_order": "none"}, "notes_on_the_results": {"notes": ["The gap with spin–orbit coupling is HSE06's, less the 0.04 eV that the coupling takes from the gap in r²SCAN on this structure."]}, "run_times": {"this_property": ["HSE06 single point with band energies (26 atoms, 16 k-points, bands at 1 k-point): 56 s on 16 vCPUs (AMD EPYC).", "r²SCAN+SOC single point with band energies (26 atoms, 16 k-points, with a search for the band edges): 11 min on 16 vCPUs (AMD EPYC).", "Together these used 3.3 vCPU-hours.", "Of these, the runs added for a study of the band edges with spin–orbit coupling used 3.0 vCPU-hours."]}}